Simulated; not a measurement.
{"formula": "KLiYF5", "space_group": "P2_1/c", "property": "spin–orbit splittings at the band edges", "method": {"name": "r²SCAN with spin–orbit coupling", "program": "dft", "known_error": "In our tests on 11 semiconductors with no atom heavier than tellurium, r²SCAN's split-off energies were typically 5% under the measured ones (in Carrier and Wei, arXiv:cond-mat/0403409), while its gaps are usually too narrow, and its spin splittings have had only one test against measurement (Sakano et al., arXiv:1205.3005)."}, "notes": ["The bands, and so the gap, were made self-consistent with spin–orbit coupling, with no atom moved.", "The crystal has an inversion, which with time reversal keeps every level twofold, so no band's spins are split.", "Coordinates of k are in the reciprocal axes of the conventional cell.", "The remaining notes are on the crystal's structure and ground state.", "The gap of a halide in r²SCAN is typically 25 to 35% too narrow, by our tests."], "values": {"r²SCAN_gap_without_the_coupling_eV": 8.07, "r²SCAN_gap_with_the_coupling_eV": 8.07, "valence_top_at": "near k = (0.13, 0, 0.15)", "conduction_bottom_at": "Γ", "valence_spin_splitting_meV": 0, "valence_spin_splitting_coefficient_α_eV_Å": 0, "conduction_spin_splitting_meV": 0, "conduction_spin_splitting_coefficient_α_eV_Å": 0}, "structure": {"cell": {"a": 6.381, "b": 23.691, "c": 6.307, "beta": 113.35}, "sites": [["K", "4e", 0.1573, 0.2009, 0.4595], ["K", "4e", 0.2567, 0.0495, 0.5444], ["Li", "4e", 0.2198, 0.5021, 0.5546], ["Li", "4e", 0.352, 0.7496, 0.9633], ["Y", "4e", 0.1065, 0.6259, 0.6827], ["Y", "4e", 0.4715, 0.626, 0.3178], ["F", "4e", 0.0177, 0.5316, 0.6903], ["F", "4e", 0.0855, 0.7137, 0.7861], ["F", "4e", 0.1223, 0.6113, 0.0486], ["F", "4e", 0.1625, 0.1226, 0.1731], ["F", "4e", 0.2565, 0.6776, 0.4678], ["F", "4e", 0.2586, 0.1327, 0.8269], ["F", "4e", 0.3236, 0.5726, 0.5375], ["F", "4e", 0.46, 0.6379, 0.9524], ["F", "4e", 0.4651, 0.0371, 0.2482], ["F", "4e", 0.4876, 0.2222, 0.2279]], "relaxed_in": "r²SCAN", "starting_structure": "a calculated one from the Materials Project"}, "ground_state": {"method": "r²SCAN", "program": "dft", "energy_above_hull_meV_per_atom": 0, "magnetic_order": "none"}, "notes_on_the_results": {"notes": ["Without the coupling, neither edge is a threefold level that lies clear of the other bands, so no split-off energy is given."]}, "run_times": {"this_property": ["r²SCAN+SOC single point with band energies (64 atoms, 15 k-points, with a search for the band edges over many further k-points): 3.7 min on 16 vCPUs (Intel Xeon)."]}}